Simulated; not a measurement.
{"step": "CHNH2* → NH2* + CH*", "face": "C49-TiSi₂(021)", "about": "Part of a network of reactions for the thermal atomic layer deposition of TiSi2 on itself. The slab was cut from the crystal at rev-vdW-DF2's lattice (a = 3.537, b = 13.585, c = 3.572 Å), and is 8.6 Å thick, with its lowest 56% of atoms held and Si outermost. In rev-vdW-DF2 it had the lowest surface energy, by only 0.1%, of 34 endings of 9 low-index faces that aren't polar, each in its smallest cell, at chemical potentials midway between those of the film's equilibria with its two neighbouring solids. In rev-vdW-DF2's tests of this slab with Cl, CO and an adatom, a finer k-mesh than the energies' moved an energy of adsorption by up to 0.010 eV (0.7%), a wider cell (where the site was the same) by 0.01 eV (0.8%), and more held layers by 0.04 eV (3.3%), where the percentages are of those energies' mean size. By rev-vdW-DF2's static energies this ending would take up more Si even at the film's Si-poor limit, so a lone fragment here binds to a face that would probably be partly covered. The solid TiSi2 of a cycle's reactions is the usual form, against which this one's static energy is -0.015 eV an atom in rev-vdW-DF2. The film is taken to be this form of the crystal, though it may grow in another, or be amorphous.", "method": "Plane-wave PAW DFT in our DFT code. rev-vdW-DF2 made the structures and vibrations, from starts that learned potentials proposed, and r²SCAN+rVV10, optB88-vdW and RPBE are single points on those structures. optB88-vdW is close kin to rev-vdW-DF2, so their agreement shows little, and RPBE has no dispersion, so it binds large fragments too weakly. A star marks what is adsorbed. Each fragment is alone in its cell on a clean face, where a film that grows is crowded and rough. Energies are electronic, with no zero-point energy unless they say so. The slab is Ti30Si60, with its lowest 50 atoms held, in a cell of 1.36 nm² by 25 Å, with a dipole correction. Its k-mesh is 2×2 shifted for structures and 3×3 for energies, which are extrapolated from a Gaussian smearing of 0.2 eV. Each energy had a search for lower electronic states. rev-vdW-DF2's also tested for a magnet, and the other methods have spin only where it found one. Wavenumbers are with the slab held still, so by the reduced mass the stretch of a bond to one of its atoms is too low, by up to about half where that atom is much the lighter. Reactants and products are each at their lowest found, and apart, from runs that aren't among those timed here. Atoms count as bonded within 1.22 times the sum of their covalent radii plus 0.1 Å, and hollows of different stacking aren't told apart.", "search": "The learned potential PET-MAD began 18 scans and 40 guesses with the bonds half made, and refined the lowest, which it also tried at 24 other places. Another learned potential climbed from 32 copies of the lowest tops. DFT tried 3 of the lowest paths, and a lower one may exist. Moves between sites and conformers are taken to be faster than the step. One calculator jumped between all these structures, which is the likely cause of any warning on its trajectory's energy.", "known_errors": ["Against 15 barriers of small molecules on Ru, Rh, Ir and NiAl, derived from measurements (three are those of functionals that match molecular beams, one of them RPBE), the mean absolute error was 0.41 eV (46% of the mean size) in rev-vdW-DF2, 0.50 (55%) in r²SCAN+rVV10, 0.35 (39%) in optB88-vdW and 0.16 (18%) in RPBE. On average rev-vdW-DF2 put the 7 from the gas 0.56 eV (77%) too low, the 5 splittings on the surface 0.29 eV (31%) too low and the 3 recombinations 0.28 eV (22%) too high. In rev-vdW-DF2, 29 differences between them of over 0.2 eV (0.87 on average) were 58% off, and 86% had the right sign. So rev-vdW-DF2 missed our pass mark (0.2 eV and 25%, with differences under 50% off and 85% right in sign). RPBE met it. Trends between faces are barely tested. No measured case had a halogen, a precursor or a large ligand, or was on Mo or a silicide.", "A random 162 steps were searched again on PET-MAD alone, about three times as hard and from another seed. In rev-vdW-DF2 its top was over 0.1 eV lower (about 14% of a typical barrier) in 24, and that much higher in 11. Only 10 of the lower ones were converged saddles that lead to the products, and those were at most 0.5 eV lower.", "As a test of the program alone, VASP made r²SCAN+rVV10 single points on the same structures for 1099 steps of smaller fragments without spin. Its barriers differed from our DFT code's by a mean 0.004 eV (0.6% of their mean size), and by at most 0.03."], "outcome": "The top is a saddle that was converged on DFT's forces, with a negative curvature along its mode. DFT relaxations from its two sides gave the structures before and after it. Those could stop at 0.05 eV/Å, so either may be a shelf and no true minimum.", "top_above_the_reactants_eV": {"rev-vdW-DF2": 1.13, "r²SCAN+rVV10": 1.17, "optB88-vdW": 1.09, "RPBE": 1.04, "range": "0.13 eV, 12% of their mean size (0.08 eV without RPBE)"}, "reaction_energy_eV": {"rev-vdW-DF2": -1.59, "r²SCAN+rVV10": -1.84, "optB88-vdW": -1.62, "RPBE": -1.57, "range": "0.27 eV, 16% of their mean size (0.25 eV without RPBE)", "signs": "agree"}, "rates": {"about": "By transition-state theory, at kT/h over the highest in free energy of the top and the two sides, with no tunnelling, diffusion or count of equivalent paths. Where two fragments meet, a constant is per site, and is to be multiplied by both coverages. The adsorbate's atoms vibrate harmonically on a rigid slab, with imaginary modes and those under 50 cm⁻¹ raised to that, which understates the entropy of what is loosely bound.", "°C": [200, 300, 400], "forward": {"rev-vdW-DF2_zero_point_change_to_the_top_eV": -0.11, "rev-vdW-DF2_prefactor_over_the_top_at_300_°C_per_s": "9.7e+12", "log10_rate_constant_per_s": {"rev-vdW-DF2": [2.0, 4.0, 5.4], "r²SCAN+rVV10": [1.6, 3.7, 5.1], "optB88-vdW": [2.4, 4.3, 5.7], "RPBE": [3.0, 4.8, 6.1], "range": [1.4, 1.1, 1.0], "range_without_RPBE": [0.8, 0.6, 0.6]}}, "backward": {"rev-vdW-DF2_zero_point_change_to_the_top_eV": -0.03, "rev-vdW-DF2_prefactor_over_the_top_at_300_°C_per_s": "8.3e+12", "log10_rate_constant_per_s": {"rev-vdW-DF2": [-15.9, -10.8, -7.3], "r²SCAN+rVV10": [-18.9, -13.3, -9.4], "optB88-vdW": [-15.8, -10.7, -7.2], "RPBE": [-14.6, -9.8, -6.4], "range": [4.3, 3.5, 3.0], "range_without_RPBE": [3.1, 2.6, 2.2]}}}, "in_rev-vdW-DF2": {"apart": {"CHNH2*": "C to 1 Si and 1 Ti; N to 1 Ti", "CH*": "C to 2 Si and 2 Ti", "NH2*": "N to 1 Si and 1 Ti"}, "along_the_path": {"before": {"eV_against_the_top_on_the_structures_mesh": -0.55, "parting_C1–N3_Å": 1.51, "bonded": "C to 1 Si and 1 Ti; N to 1 Si"}, "top": {"eV_against_the_top_on_the_structures_mesh": 0.0, "parting_C1–N3_Å": 2.03, "bonded": "C to 1 Si and 1 Ti; N to 1 Si"}, "after": {"eV_against_the_top_on_the_structures_mesh": -1.66, "parting_C1–N3_Å": 3.91, "bonded": "C to 2 Si and 2 Ti; N to 1 Si"}}, "at_the_top": {"bonds_to_the_slab_Å": {"C1–Si(s)": [1.91], "C1–Ti(s)": [2.16], "N3–Si(s)": [1.85]}, "own_bonds_Å": {"C1–H2": 1.1, "N3–H4": 1.03, "N3–H5": 1.03}, "bader_charge_e": -1.46, "bader_charges_e": {"C1": -1.01, "H2": 0.07, "N3": -1.26, "H4": 0.37, "H5": 0.37}, "work_function_eV": {"clean": 4.95, "with_it": 4.41}, "d_band_centre_of_the_bonded_atoms_when_clean_eV": 1.01, "largest_move_of_a_slab_atom_Å": 0.2, "wavenumbers_cm-1": "481i 155 195 392 467 506 572 744 782 824 941 1475 3018 3291 3401", "structure_Å": "C1 0.00 0.00 0.70; H2 0.06 0.60 1.62; N3 0.79 -1.66 1.58; H4 1.73 -1.33 1.86; H5 0.27 -1.97 2.41; Ti(s) 0.60 -0.39 -1.34; Si(s) -1.71 -0.61 0.12; Si(s) 0.73 -2.78 0.11"}}, "run_times": ["a search for a fragment's poses with the learned potential PET-MAD (95 atoms): 235 s on 16 vCPUs (Intel Xeon).", "a search for a step's saddles with the learned potential PET-MAD (95 atoms): 809 s on 16 vCPUs (AMD EPYC).", "rev-vdW-DF2 search for a saddle and its ends in our DFT code, with the learned potential PET-MAD choosing the steps (95 atoms): 1,542 s on 16 vCPUs (Intel Xeon).", "rev-vdW-DF2 relaxation of a slab in our DFT code (90 atoms): 52 s on 16 vCPUs (Intel Xeon).", "rev-vdW-DF2 single point on a slab in our DFT code, with a search for lower electronic states, 3 runs (90 to 95 atoms): 31 to 283 s each on 16 vCPUs (AMD EPYC, Intel Xeon).", "r²SCAN+rVV10 single point on a slab in our DFT code, with a search for lower electronic states, 2 runs (90 to 95 atoms): 119 to 133 s each on 16 vCPUs (AMD EPYC).", "optB88-vdW single point on a slab in our DFT code, with a search for lower electronic states, 2 runs (90 to 95 atoms): 33 to 143 s each on 16 vCPUs (AMD EPYC, Intel Xeon).", "RPBE single point on a slab in our DFT code, with a search for lower electronic states, 2 runs (90 to 95 atoms): 44 to 76 s each on 16 vCPUs (AMD EPYC, Intel Xeon).", "searches for saddles and their ends with a learned potential, and not DFT (95 atoms): 8 s on one shared H100.", "rev-vdW-DF2 force constants of an adsorbate by finite differences in our DFT code (95 atoms): 465 s on 16 vCPUs (AMD EPYC)."]}